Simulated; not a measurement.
{"formula": "Zr4RhSi", "space_group": "P4/mcc", "property": "Bader charges", "method": {"name": "r²SCAN, with Bader's analysis of the density", "program": "our DFT code", "known_error": "In our tests on over 100 crystals, our DFT code's and VASP's mean charges of an element differed by 0.01 e in the median, and by about 0.3 e at most, in perchlorates, where our DFT code's match a calculation with all the electrons."}, "notes": ["A Bader charge is not an oxidation state: in a salt it's usually smaller, and in an alloy it also counts how the atoms share the space.", "Our own script averages the atoms' charges, and gives any maximum of the density on a bond between two like atoms of a non-metal or metalloid to those atoms.", "Electrons between the atoms, as in an electride, count as an atom's unless the density has a maximum there."], "values": {"mean_charges_e": {"Zr": 0.87, "Rh": -1.76, "Si": -1.71}, "mean_basin_volumes_Å3": {"Zr": 18.3, "Rh": 22.4, "Si": 22.1}}, "structure": {"cell": {"a": 6.597, "c": 5.414}, "sites": [["Zr", "8m", 0.1606, 0.3387, 0], ["Rh", "2a", 0, 0, 0.25], ["Si", "2c", 0.5, 0.5, 0.25]], "relaxed_in": "r²SCAN", "starting_structure": "a calculated one, made by putting other elements into a structure from the Materials Project or the Crystallography Open Database and relaxing it with the learned potential PET-OMat"}, "ground_state": {"method": "r²SCAN", "program": "our DFT code", "energy_above_hull_meV_per_atom": 43, "magnetic_order": "none"}, "notes_on_the_results": {"notes": ["The remaining notes are on the crystal's structure and ground state.", "Another structure of this formula, one from Alexandria in space group I422, lies 16 meV per atom below the crystal."]}, "run_times": {"this_property": ["Our DFT code, r²SCAN single point with Bader charges (12 atoms, 384 k-points): 38 s on 4 vCPUs (AMD EPYC)."]}}